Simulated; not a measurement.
{"formula": "Cs2PbPoSe", "space_group": "P2_1/m", "property": "orbital make-up of the electronic states", "method": {"name": "r²SCAN+rVV10, with Löwdin's projections of the states", "program": "our DFT code", "known_error": "In our tests on 61 crystals, our DFT code and VASP agreed within 0.05 eV on a centre and 1 point on a share nine times in ten, but another choice of orbitals often changes a share by 10 to 60% of itself, and typically moves a centre by 0.1 eV, or by 0.3 for an early metal's d and 0.7 for a metal's p."}, "notes": ["Our DFT code projects the states on free atoms' orbitals, made orthogonal by Löwdin's method, and our own script averages over energy, so counts and shares are approximate.", "A shell's centre is the mean energy of the middle 80% of its filled states, over all its element's atoms, and its marks are the means around their 10% and 90% points. Its count includes its share of the bonds, so a formally empty shell has one too.", "Energies are from the valence-band top, and states are counted down to −17 eV. A shell may have gaps between its marks, so its centre is a mean and needn't be a level. Weight in a distant band can pull a mark far out, and the centre too.", "The shares of the highest filled and the lowest empty state are means over any states that are degenerate with them. Those within 0.3 eV can differ, since a flatter band nearby can outweigh that state.", "The rest of the states lies in shells that aren't named, such as most elements' outer s, or in no orbital, as between the atoms. Most metals' empty p shells aren't projected on, so their neighbours' counts and shares take in part of that weight.", "The empty d shell of Cs isn't projected on, so the other atoms' shares take in part of that weight.", "These states are calculated without spin–orbit coupling, which would split Cs 5p, Pb 6p, Po 6p and Se 4p, and could mix or swap the make-up of the band edges.", "The remaining notes are on the crystal's structure and ground state.", "Nearly all the compounds of Po from which the hull is built are copies of like elements' compounds, so a missing competing phase is likelier than usual.", "The ground state's two gaps alone don't show whether spin–orbit coupling has inverted the bands.", "Without spin–orbit coupling, the gap in r²SCAN+rVV10 of a compound of Pb, Bi or Po can be far wider than the real one, as it is in PbTe and Bi₂Te₃.", "With spin–orbit coupling a gap in r²SCAN+rVV10 is usually too narrow, unless the bands are inverted, so it needn't be nearer the real one than the gap without."], "structure": {"cell": {"a": 9.936, "b": 4.768, "c": 10.644, "beta": 102.82}, "sites": [["Cs", "2e", 0.1365, 0.25, 0.3887], ["Cs", "2e", 0.2892, 0.25, 0.8987], ["Pb", "2e", 0.5157, 0.25, 0.3773], ["Po", "2e", 0.6369, 0.25, 0.7976], ["Se", "2e", 0.7773, 0.25, 0.3514]], "relaxed_in": "r²SCAN+rVV10", "starting_structure": "a guess, made by putting other elements into another crystal's structure, with its cell estimated from like compounds, by learned potentials and a fit to DFT's volumes"}, "values": {"filled_shells": {"Cs 5p": {"electrons_per_atom": 6.0, "centre_eV": -8.58, "lower_mark_eV": -8.8, "upper_mark_eV": -8.4}, "Pb 6s": {"electrons_per_atom": 1.8, "centre_eV": -7.54, "lower_mark_eV": -10.3, "upper_mark_eV": -3.3}, "Pb 6p": {"electrons_per_atom": 2.0, "centre_eV": null, "lower_mark_eV": null, "upper_mark_eV": -0.8}, "Po 6p": {"electrons_per_atom": 4.7, "centre_eV": -1.06, "lower_mark_eV": -2.8, "upper_mark_eV": -0.3}, "Se 4p": {"electrons_per_atom": 5.0, "centre_eV": -1.22, "lower_mark_eV": -3.0, "upper_mark_eV": -0.5}}, "shares_within_0.3_eV_of_the_valence_band_top_percent": {"Po 6p": 58, "Se 4p": 21, "Pb 6s": 9, "Pb 6p": 7, "the rest": 5}, "shares_within_0.3_eV_of_the_conduction_band_bottom_percent": {"Pb 6p": 58, "Po 6p": 14, "Se 4p": 7, "Pb 6s": 5, "the rest": 15}, "shares_of_the_highest_filled_state_percent": {"Po 6p": 54, "Se 4p": 25, "Pb 6s": 13, "Pb 6p": 5, "the rest": 3}, "shares_of_the_lowest_empty_state_percent": {"Pb 6p": 63, "Po 6p": 10, "Se 4p": 6, "Pb 6s": 5, "the rest": 17}}, "ground_state": {"method": "r²SCAN+rVV10", "program": "our DFT code", "energy_above_hull_meV_per_atom": 12, "magnetic_order": "none"}, "notes_on_the_results": {"notes": ["Part of Pb 6p lies far down, among the s bands, which pull its lower mark down to −9.6 eV, and can pull its centre too, which comes out at −2.46 eV, so neither is given as a value.", "The highest energy at which Cs 5p holds most of the states is −8.35 eV, and the next band begins 0.30 eV above that."]}, "run_times": {"this_property": ["Our DFT code, r²SCAN+rVV10 single point with density of states (10 atoms, 54 k-points, 432-point k-mesh for the density of states): 70 s on 16 vCPUs (Intel Xeon)."]}}